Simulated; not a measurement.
{"property": "formation energy and charge levels of a defect in a 2D semiconductor or insulator", "host": "monolayer WSe₂ (2H) under 2% biaxial tension", "formula": "WSe2", "defect": "F on a site of Se", "symbol": "F_Se", "series": ["Atoms on a site of Se, in monolayer WSe₂ under 2% biaxial tension, with what is put in changing", "F_Se in monolayer WSe₂, with the biaxial strain changing"], "method": "Plane-wave PAW DFT in our DFT code, on a free-standing monolayer that repeats only in its plane, with no symmetry and no vibrations. r²SCAN+rVV10 made 80 rough relaxations in a cell of 48 sites at one k-point, from different sites, remade bonds, random moves and net spins, and from the lowest neutral shapes among 120 relaxations in the learned potential PET-MAD and in another. r²SCAN+rVV10 relaxed the lowest few at each charge in the main cell of 108 sites at Γ, and HSE06, which has no dispersion here, relaxed the lowest few of those, and each charge's shape at the next. r²SCAN+rVV10 also tried HSE06's lowest. rev-vdW-DF2 relaxed only r²SCAN+rVV10's lowest, or failing that HSE06's. Each of these three functionals has its own lattice, which is strained and held. Forces were brought under 0.025 eV/Å. The charges from −2 to +2 were tried. The screened hybrid is a single point on HSE06's structure. It is r²SCAN with a share of exact exchange that follows the sheet's calculated screening, from 6% at short range to 100% at long range. Spin–orbit coupling is only in the values that name it, which are single points with any moment along the normal. Each listed charge's lowest state in the main cell was tested by our DFT code's search for lower electronic states. A charged cell is corrected to a lone defect by our own form of the dielectric-slab correction (after Komsa and others, Phys. Rev. X 4, 031044), with r²SCAN+rVV10's static polarisabilities and the far atoms' potentials.", "lab_check_and_known_error": "This kind missed its lab check for levels, sites and ionisation energies, and passed it for the type of doping. The levels were measured by tunnelling in Mo and W dichalcogenides on substrates, while these sheets are free, and are themselves uncertain by 0.1 to 0.35 eV. With spin–orbit shifts added, HSE06's one-electron levels missed 21 measured depths by 0.30 eV on average (14% of the gap, against a mark of 10%), mostly by being shallower, and ordered 87% of clearly different pairs rightly. Its charge transition levels missed 12 by 0.29 eV (15%), the screened hybrid's by 0.27 (14%), and both ordered only 55% rightly. HSE06 had the measured type of doping in 24 of 26 cases, and the site, shape or spin in 10 of 14, some of them measured on thicker crystals, and two hosts' ionisation energies missed by 3% on average. Before doubtful measurements were set aside those were 25 of 29, 10 of 15 and, for three hosts, 6%. No formation energy was checked against a measurement. In r²SCAN+rVV10, and mostly in Mo and W dichalcogenides, a cell about twice as large moved formation energies and levels by 0.02 eV on average (under 1% of the mean energy or gap), though a shallow carrier's can move by 0.2. In that functional VASP repeated 49 formation energies to 0.02 eV on average (0.7% of their mean size), and 99 levels to under 0.01 eV (0.3% of the gap). In 59 cases from across this kind, a search with three times the starts found an HSE06 state that was over 0.1 eV lower (4% of a typical gap) at 10 of 195 charges, by up to 0.85 eV, though at none in a Mo or W dichalcogenide.", "definitions": "A defect counts as named while its guests stay near their sites and no other atom leaves its own by most of a bond. Other defects of the same atoms, such as swaps, weren't searched in full. Charge transition levels are thermodynamic, between the lowest shapes and spins found at each charge, and include the weakly screened energy of charging a sheet in vacuum. Of the band gaps, only the screened hybrid's and G₀W₀'s have that energy too, so a level just beyond another method's edge (a negative depth) can be inside a free sheet's gap. The screened hybrid's depths can be a few tenths of an eV too large, as its gap is mostly wider than G₀W₀'s and lacks spin–orbit coupling. A substrate or a dielectric would narrow the gap, and make donors and acceptors shallower. A carrier spreads over the cell if its mean weight on the outer half of the atoms is over 60% of that on all. A charge that is only such a carrier isn't counted, and a method that doesn't hold a charge has no value for its levels. A defect that is positive at mid-gap acts as a donor, and one that is negative as an acceptor, while a neutral one may still be a deep trap. There two charges are given where a level lies within 0.1 eV, and a neutral defect's spread carrier counts as given up. The screening length is 2π times the in-plane polarisability. One-electron levels are Kohn–Sham eigenvalues above that method's valence band, aligned by the far atoms with no charge correction. They're among the ten bands on either side of the last filled one, less those that spread over the cell. Without spin or spin–orbit coupling each holds two electrons. HSE06's solid reservoirs have r²SCAN+rVV10's cells, which are scaled to its own minimum unless they hold layers, chains or molecules. In a limit that is rich in one of the host's elements, the monolayer sets the other's, and no further compound is considered. A method in which the monolayer is unstable against its elements has no such limits. Heights count from the bent sheet, and nearest atoms are in Å from the defect's middle, with z along the normal. Moments are Hirshfeld's. A small v is a vacancy.", "notes": ["At the charge +2, r²SCAN+rVV10 didn't hold a further hole at the defect.", "In r²SCAN+rVV10 the level to the charge -2 lies well inside the conduction band, and isn't listed.", "In the screened hybrid the charge -1 is stable over less than 0.15 eV, which is within the method's error."], "host_values": {"lattice_constants_Å": {"HSE06": [3.353], "r²SCAN+rVV10": [3.365], "rev-vdW-DF2": [3.37]}, "bonds_in_HSE06_Å": {"W–Se": [2.54]}, "band_gap_eV": {"HSE06": 1.79, "screened hybrid": 2.29, "r²SCAN+rVV10": 1.46, "rev-vdW-DF2": 1.37, "r²SCAN+rVV10 with spin–orbit coupling": 1.17}, "valence_band_from_the_vacuum_eV": {"HSE06": -5.56, "screened hybrid": -5.84, "r²SCAN+rVV10": -5.44, "rev-vdW-DF2": -5.41, "r²SCAN+rVV10 with spin–orbit coupling": -5.17}, "static_screening_length_in_r²SCAN+rVV10_Å": 45.5, "formation_energy_eV_per_formula_unit": {"HSE06": -1.91, "r²SCAN+rVV10": -1.59, "rev-vdW-DF2": -1.45}}, "formation_energy_when_neutral_eV": {"from F₂ gas and solid Se (P3_121)": {"HSE06": -0.04, "r²SCAN+rVV10": -0.41, "rev-vdW-DF2": -0.28}, "on the two limits": "They are lower bounds, since a guest's own compounds with the host's elements may form first, which can raise them by several eV.", "W-rich, with F from F₂ gas": {"HSE06": -1.0, "r²SCAN+rVV10": -1.2, "rev-vdW-DF2": -1.0}, "Se-rich, with F from F₂ gas": {"HSE06": -0.04, "r²SCAN+rVV10": -0.41, "rev-vdW-DF2": -0.28}}, "charge_with_the_Fermi_level_at_mid_gap": {"HSE06": "0", "screened hybrid": "+1 or 0", "r²SCAN+rVV10": "+1 or 0", "rev-vdW-DF2": "+1 or 0"}, "charges_stable_within_the_gap": {"HSE06": [1, 0], "screened hybrid": [1, 0, -1]}, "charge_transition_levels": [{"transition": "(+1/0)", "from_the_vacuum_eV": {"HSE06": -4.79, "screened hybrid": -4.77, "r²SCAN+rVV10": -4.77, "rev-vdW-DF2": -4.75, "r²SCAN+rVV10 with spin–orbit coupling": -4.76}, "above_the_valence_band_eV": {"HSE06": 0.77, "screened hybrid": 1.08, "r²SCAN+rVV10": 0.67, "rev-vdW-DF2": 0.66, "r²SCAN+rVV10 with spin–orbit coupling": 0.41}, "below_the_conduction_band_eV": {"HSE06": 1.02, "screened hybrid": 1.21, "r²SCAN+rVV10": 0.79, "rev-vdW-DF2": 0.71, "r²SCAN+rVV10 with spin–orbit coupling": 0.76}}, {"transition": "(0/-1)", "caution": "Some of these results are doubtful; see the notes after them.", "from_the_vacuum_eV": {"HSE06": -3.54, "screened hybrid": -3.56, "r²SCAN+rVV10": -3.62, "rev-vdW-DF2": -3.87, "r²SCAN+rVV10 with spin–orbit coupling": -3.64}, "above_the_valence_band_eV": {"HSE06": 2.02, "screened hybrid": 2.29, "r²SCAN+rVV10": 1.82, "rev-vdW-DF2": 1.54, "r²SCAN+rVV10 with spin–orbit coupling": 1.53}, "below_the_conduction_band_eV": {"HSE06": -0.23, "screened hybrid": 0.0, "r²SCAN+rVV10": -0.36, "rev-vdW-DF2": -0.17, "r²SCAN+rVV10 with spin–orbit coupling": -0.37}, "notes_on_the_results": {"caution": ["At the charge -1 the carrier is lower when spread over the cell in HSE06 and r²SCAN+rVV10, where a higher state that holds it is counted."]}}], "agreement_of_the_methods": "HSE06, r²SCAN+rVV10 and rev-vdW-DF2 agree on the sign of the formation energy from the elements, and span 0.37 eV, or 90% of the largest. HSE06, screened hybrid, r²SCAN+rVV10 and rev-vdW-DF2 agree on its charge at mid-gap, though a level lies close to there. From the vacuum, the 4 functionals' (+1/0) levels span 0.04 eV, or 2% of HSE06's gap. From the vacuum, the 4 functionals' (0/-1) levels span 0.33 eV, or 18% of HSE06's gap.", "states": [{"charge": 1, "method": "HSE06", "net_spin_μB": 0, "structure": "One F lies 0.49 Å inwards from a site of Se, with 3 W at 2.24 Å.", "Bader_charges_e": ["F -0.75"], "one_electron_levels_in_the_gap_eV": {"HSE06": [], "r²SCAN+rVV10 with spin–orbit coupling": ["1.04 (×2): empty"]}, "charge_correction_eV": 0.71, "nearest_atoms": ["F 0.00 0.00 1.10", "W -1.65 0.95 -0.08", "W 1.65 0.95 -0.08", "W 0.00 -1.91 -0.08", "Se 0.00 0.00 -1.74", "Se -1.65 2.85 1.60", "Se 3.29 0.01 1.60", "Se 1.65 2.85 1.60", "Se -3.29 0.01 1.60", "Se 1.64 -2.86 1.60", "Se -1.64 -2.86 1.60"]}, {"charge": 0, "method": "HSE06", "net_spin_μB": 1, "structure": "One F lies 0.36 Å inwards and 0.42 Å sideways from a site of Se, with 2 W at 2.15 Å. From it, that site's other neighbours are 1 W at 2.87 Å.", "largest_moments_μB": ["W 0.82"], "Bader_charges_e": ["F -0.76"], "one_electron_levels_in_the_gap_eV": {"HSE06": ["0.33: up, filled, 65% on W, 27% on Se, 7% on F"], "r²SCAN+rVV10 with spin–orbit coupling": ["0.30: filled"]}, "nearest_atoms": ["F 0.00 0.00 1.25", "W 1.63 0.58 -0.02", "W -1.63 0.58 -0.02", "W 0.00 -2.48 -0.19", "Se 0.00 -0.45 -1.66", "Se 1.66 2.49 1.63", "Se -1.66 2.49 1.63", "Se -3.28 -0.42 1.63", "Se 3.27 -0.42 1.62", "Se 1.62 -3.30 1.57", "Se -1.63 -3.30 1.57", "W 0.00 3.45 -0.02"]}, {"charge": -1, "method": "HSE06", "net_spin_μB": 0, "structure": "One F lies 0.23 Å inwards and 0.57 Å sideways from a site of Se, with 2 W at 2.13 and 2.15 Å. From it, that site's other neighbours are 1 W at 3.07 Å.", "Bader_charges_e": ["F -0.77"], "one_electron_levels_in_the_gap_eV": {"HSE06": ["1.17: filled, 68% on W, 25% on Se, 7% on F"], "r²SCAN+rVV10 with spin–orbit coupling": ["0.95 (×2): filled"]}, "charge_correction_eV": 0.73, "nearest_atoms": ["F 0.00 0.00 1.38", "W 1.58 0.43 0.01", "W -1.60 0.41 0.01", "W -0.04 -2.60 -0.24", "Se 1.65 2.36 1.64", "Se -1.68 2.35 1.64", "Se -0.01 -0.58 -1.68", "Se -3.28 -0.61 1.62", "Se 3.24 -0.59 1.63", "Se 1.57 -3.42 1.54", "Se -1.63 -3.44 1.54", "W -0.02 3.31 -0.01"]}], "run_times": ["r²SCAN+rVV10 single point in our DFT code (48 atoms): 22 s on 4 vCPUs (AMD EPYC).", "r²SCAN+rVV10 rough relaxations of the search, up to eight in turn, in our DFT code, 20 runs (48 atoms): 91 to 3,148 s each on 4 vCPUs (AMD EPYC 9755).", "relaxations with a learned potential, and not DFT (48 atoms): 5 s on one shared H100.", "relaxations with the learned potential PET-MAD, and not DFT (48 atoms): 88 s on 16 vCPUs (AMD EPYC).", "r²SCAN+rVV10 single point in our DFT code, 5 runs (108 atoms): 76 to 214 s each on 16 vCPUs (AMD EPYC, AMD EPYC 9755, Intel Xeon, Intel Xeon 6975P-C).", "r²SCAN+rVV10 relaxation in our DFT code, 10 runs (108 atoms): 101 to 1,392 s each on 16 vCPUs (AMD EPYC 9755, Intel Xeon 6975P-C, Intel Xeon Platinum 8375C, Intel Xeon Platinum 8488C).", "HSE06 single point in our DFT code (108 atoms): 506 s on 16 vCPUs (AMD EPYC 9755).", "HSE06 relaxation in our DFT code, 7 runs (108 atoms): 14 to 47 s each on one H100.", "HSE06 search for a lower electronic state in our DFT code, 3 runs (108 atoms): 51 to 108 s each on one H100.", "r²SCAN+rVV10 search for a lower electronic state in our DFT code, 3 runs (108 atoms): 541 to 1,602 s each on 16 vCPUs (AMD EPYC 9755, Intel Xeon 6975P-C).", "screened hybrid single point in our DFT code (108 atoms): 36 s on one H100.", "screened hybrid single point with a search for a lower electronic state in our DFT code, 3 runs (108 atoms): 66 to 133 s each on one H100.", "rev-vdW-DF2 single point in our DFT code (108 atoms): 247 s on 16 vCPUs (Intel Xeon).", "rev-vdW-DF2 relaxation with a search for a lower electronic state in our DFT code, 3 runs (108 atoms): 139 to 415 s each on 16 vCPUs (AMD EPYC 9755, Intel Xeon 6975P-C).", "r²SCAN+rVV10 spin–orbit single point in our DFT code (108 atoms): 15 s on one H100.", "r²SCAN+rVV10 spin–orbit single point with a search for a lower electronic state in our DFT code, 3 runs (108 atoms): 23 to 50 s each on one H100."]}